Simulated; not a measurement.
{"formula": "Ca3SbBO3", "space_group": "P6_3/mmc", "property": "refractive index and optical absorption", "method": {"name": "r²SCAN by independent particles, moved to HSE06's gap, without excitons, local fields, phonons or spin–orbit coupling", "program": "dft", "known_error": "In our tests on 54 crystals with direct gaps over 1.2 eV, it missed the refractive index measured below the gap by 3% on average, while Abbe numbers were about a quarter too high, and absorption near the edge was often only half the measured."}, "notes": ["Local fields, which are strong in a molecule or a molecular ion, would lower the index most along its bonds, and can halve the birefringence.", "The onsets share the error of HSE06's gap. In our tests on 150 semiconductors to which it gave 1 to 4 eV, HSE06 missed the measured gap by 0.3 eV on average, and was up to about 1 eV too narrow in ionic ones.", "The remaining notes are on the crystal's structure and ground state.", "The gap in r²SCAN is typically 20 to 30% too narrow, by our tests.", "With spin–orbit coupling a gap in r²SCAN is usually too narrow, so it needn't be nearer the real one than the gap without."], "caution": "Some of these results are doubtful; see the notes after them.", "structure": {"cell": {"a": 5.132, "c": 12.781}, "sites": [["Ca", "2b", 0, 0, 0.25], ["Ca", "4f", "1/3", "2/3", 0.6135], ["Sb", "2a", 0, 0, 0], ["B", "2c", "1/3", "2/3", 0.25], ["O", "6h", 0.4879, 0.9758, 0.25]], "relaxed_in": "r²SCAN", "starting_structure": "a calculated one, made by putting other elements into a structure from the Materials Project or the Crystallography Open Database and relaxing it with the learned potential PET-OMat"}, "values": {"refractive_index_at_long_wavelengths": 2.25, "electronic_permittivity": 5.06, "refractive_index_at_589_nm": 2.43, "refractive_index_at_589_nm_by_polarisation": {"across c": 2.47, "along c": 2.36}, "birefringence_at_long_wavelengths": 0.06, "birefringence_at_589_nm": 0.107, "abbe_number": 8.2, "onset_of_direct_absorption_at_1_per_μm_eV": 3.22, "onset_above_band_gap_eV": 0.33, "onset_of_direct_absorption_at_10_per_μm_eV": 3.31, "direct_absorption_at_589_nm_per_μm": 0, "efficiency_of_an_ideal_solar_cell_0.5_μm_thick_by_direct_absorption_percent": 2.4}, "ground_state": {"method": "r²SCAN", "program": "dft", "energy_above_hull_meV_per_atom": 0, "magnetic_order": "none"}, "notes_on_the_results": {"notes": ["Every transition is moved up by 0.39 eV, which makes the least direct gap 3.22 eV, as in HSE06. The band gap in HSE06 is 2.89 eV, and without phonons nothing is absorbed between the two.", "The transition across r²SCAN's least direct gap, at M, is allowed: its Kane energy 2|p|²/m is 1.85 eV, as a mean over polarisations (2.8 across c and 0.00 along c).", "The polarisations' onsets lie close together: their spread, from where one reaches 1 per μm to where all do, is 0.01 eV.", "Up to 10 eV, the mean ε₂, smoothed, has peaks of 7.3 at 3.6 eV, 9.6 at 4.6 eV and 4.0 at 7.1 eV.", "Sunlight (AM1.5G) offers 2.5 mA/cm² above the band gap of 2.89 eV, of which a film 500 nm thick on a mirror, with no reflection at its front, absorbs 1.0 by direct transitions. With only the radiative loss of a perfect absorber with that gap, a film's efficiency would be 2.4%. With so indirect a gap a real film also absorbs with a phonon's help, as silicon does, and could be far more efficient.", "Spin–orbit coupling, which is left out, narrows the least direct gap by 0.16 eV, and may move the onsets by as much."]}, "run_times": {"this_property": ["HSE06 single point with band energies (16 atoms, 50 k-points, bands at 3 k-points): 25 s on 16 vCPUs (AMD EPYC).", "r²SCAN single point with independent-particle optics, 2 runs (16 atoms, 108 k-points): 11 s (1 k-point for the optics, 59 empty bands) and 6.4 min (88 empty bands) on 4 vCPUs (AMD EPYC).", "Together these used 33 vCPU-minutes."]}}